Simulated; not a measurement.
{"formula": "CaInF5", "space_group": "Immm", "property": "band gap", "method": {"name": "HSE06, without phonons or spin–orbit coupling, but for the values that name the coupling", "program": "dft"}, "notes": ["Coordinates of k are in the reciprocal axes of the conventional cell."], "structure": {"cell": {"a": 4.086, "b": 6.771, "c": 8.443}, "sites": [["Ca", "2a", 0, 0, 0], ["In", "2c", 0.5, 0.5, 0], ["F", "2d", 0.5, 0, 0.5], ["F", "4h", 0, 0.3082, 0.5], ["F", "4i", 0, 0, 0.2575]], "relaxed_in": "r²SCAN", "starting_structure": "a calculated one from the Alexandria database"}, "values": {"band_gap_eV": 7.36, "gap_type": "indirect", "valence_top_at": "zone-boundary point k = (0, 0.5, 0.5)", "conduction_bottom_at": "Γ", "least_direct_gap_eV": 7.5, "least_direct_gap_at": "Γ", "band_gap_with_spin_orbit_eV": 7.36}, "ground_state": {"method": "r²SCAN", "program": "dft", "energy_above_hull_meV_per_atom": 65, "band_gap_eV": 6.04, "magnetic_order": "none"}, "notes_on_the_results": {"notes": ["Spin–orbit coupling doesn't change the gap in r²SCAN on this structure, and so is taken not to change HSE06's.", "The remaining notes are on the crystal's structure and ground state.", "Another structure of this formula, one built by analogy in space group P2_1/c, lies 33 meV per atom below the crystal."], "on_the_method": {"known_error": "In our tests on 19 halides to which it gave over 6 eV, HSE06 was 2 eV narrower than the measured gap on average."}}, "run_times": {"this_property": ["HSE06 single point with band energies (7 atoms, 45 k-points, bands at 6 k-points): 8 s on 16 vCPUs (AMD EPYC).", "r²SCAN+SOC single point with band energies (7 atoms, 96 k-points, with a search for the band edges over many further k-points): 6 s on 16 vCPUs (AMD EPYC).", "Together these used 3.7 vCPU-minutes.", "Of these, the runs added for a study of the band edges with spin–orbit coupling (methods run: r²SCAN+SOC) used 96 vCPU-seconds.", "A calculation may also rest on runs that weren't added for it."]}}